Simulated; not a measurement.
{"formula": "La2Ni4CuB4", "space_group": "C2/m", "property": "orbital make-up of the electronic states", "method": {"name": "r²SCAN, with Löwdin's projections of the states", "program": "our DFT code", "known_error": "In our tests on 61 crystals, our DFT code and VASP agreed within 0.05 eV on a centre and 1 point on a share nine times in ten, but another choice of orbitals often changes a share by 10 to 60% of itself, and typically moves a centre by 0.1 eV, or by 0.3 for an early metal's d and 0.7 for a metal's p."}, "notes": ["Our DFT code projects the states on free atoms' orbitals, made orthogonal by Löwdin's method, and our own script averages over energy, so counts and shares are approximate.", "A shell's centre is the mean energy of the middle 80% of its filled states, over all its element's atoms, and its marks are the means around their 10% and 90% points. Its count includes its share of the bonds, so a formally empty shell has one too.", "Energies are from the Fermi level, and states are counted down to −12 eV, or −17 for La 5d and B 2p. A shell may have gaps between its marks, so its centre is a mean and needn't be a level. Weight in a distant band can pull a mark far out, and the centre too.", "Densities of states are of both spins, and are converged to about 5%, except beside narrow peaks and in dips. Those at the Fermi level are averaged over about 0.1 eV, so beside a steep edge they take in its tail.", "The rest of the states lies in shells that aren't named, such as most elements' outer s, or in no orbital, as between the atoms. Most metals' empty p shells aren't projected on, so their neighbours' counts and shares take in part of that weight.", "The d shell of La is wide enough to take in part of the neighbours' states, so its weight in the filled states and at the Fermi level can be too high.", "The f shell of La is empty in the free atom, so its count is mixed in from other states, and its weight in the filled states and at the Fermi level depends much on the projection."], "structure": {"cell": {"a": 9.71, "b": 5.224, "c": 6.726, "beta": 124.07}, "sites": [["La", "4i", 0.264, 0, 0.8402], ["Ni", "8j", 0.0803, 0.2554, 0.3766], ["Cu", "2a", 0, 0, 0], ["B", "4i", 0.2243, 0, 0.3458], ["B", "4i", 0.4043, 0, 0.3617]], "relaxed_in": "r²SCAN", "starting_structure": "a calculated one, made by putting other elements into a structure from the Materials Project or the Crystallography Open Database and relaxing it with the learned potential PET-OMat"}, "values": {"filled_shells": {"La 5d": {"electrons_per_atom": 2.2, "centre_eV": -2.92, "lower_mark_eV": -7.3, "upper_mark_eV": -0.6}, "La 4f": {"electrons_per_atom": 0.2, "centre_eV": -2.11, "lower_mark_eV": -4.9, "upper_mark_eV": -0.4}, "Ni 3d": {"electrons_per_atom": 8.8, "centre_eV": -2.32, "lower_mark_eV": -4.2, "upper_mark_eV": -1.1}, "Cu 3d": {"electrons_per_atom": 9.6, "centre_eV": -3.45, "lower_mark_eV": -4.3, "upper_mark_eV": -2.3}, "B 2p": {"electrons_per_atom": 2.7, "centre_eV": -4.3, "lower_mark_eV": -8.6, "upper_mark_eV": -1.1}}, "states_at_the_fermi_level_per_eV_per_atom": 0.46, "mean_states_per_eV_per_atom_in_ranges_from_the_fermi_level": {"−1.5 to 0 eV": 0.63, "−0.3 to 0 eV": 0.43, "0 to 0.3 eV": 0.38, "0 to 1.5 eV": 0.41}, "shares_at_the_fermi_level_percent": {"Ni 3d": 42, "La 5d": 21, "B 2p": 18, "La 4f": 3, "Cu 3d": 1, "the rest": 15}, "states_at_the_fermi_level_per_eV_per_atom_of_its_element": {"La 5d": 0.54, "La 4f": 0.067, "Ni 3d": 0.53, "Cu 3d": 0.063, "B 2p": 0.23}}, "ground_state": {"method": "r²SCAN", "program": "our DFT code", "energy_above_hull_meV_per_atom": 6, "magnetic_order": "none"}, "notes_on_the_results": {"notes": ["Within 1.5 eV of the Fermi level the density of states, per eV and atom and averaged over about 0.1 eV, is highest (1.85) at the lower end of that range. Within 1.5 eV of the Fermi level it is lowest (0.26) at +0.30 eV."]}, "run_times": {"this_property": ["Our DFT code, r²SCAN single point with density of states (11 atoms, 8×8×8 k-mesh, 15×15×15 k-mesh for the density of states): 53 s on 16 vCPUs (AMD EPYC)."]}}